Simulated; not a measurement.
{"material": "amorphous SiO₂/largely crystalline HfO₂ with an oxide layer of 50% P and 50% Yb, at 3.6×10¹⁴ cations/cm²", "family": "thinner and thicker dipole layers between amorphous silica and largely crystalline hafnia", "design": {"dopant": "P", "codopant": "Yb", "share": 50, "cations": 4}, "added_cations_1e14_per_cm2": {"P": 1.81, "Yb": 1.81}, "method": "Learned potentials made this structure. NEP89 quenched the two films, and PET-MAD relaxed them, and then, with every mass set to 25 u, melted the middle of the stack at 5000 K, held it at 3200 K for 4.5 ps, cooled it to 1400 K in 9 ps and then to 100 K, and relaxed it. r²SCAN in VASP at 420 eV (PAW, Γ point, dipole correction) then relaxed it for up to 12 steps, towards 0.12 eV/Å. Atoms tagged 0 stayed where the potentials put them, and those tagged 2 moved as one body. A threshold shift is the vacuum step of a blank, which is the same stack with a layer of HfO₂, less this stack's. The learned potential is poor for open 4f shells, so it melted Lu in place of Yb, and only the DFT relaxation tells the two apart. There Yb is trivalent, with its 4f electrons held in the core, so their levels are left out of the gap. In trials with P alone, at eight cations a cell, no chain of bonds joined the silica to the hafnia in 3 of 16 cells. The shift of such a cell is that of two separate faces with the oxide between them, and not of a bonded gate stack. Our DFT code has no PAW file of Eu, Gd or Yb with 4f in the core, so VASP calculated these cells. The undoped ones are our DFT code's. The blank's layer has as many cations as this one. What HSE06 adds to the blank is taken from a blank with eight. No cell was tested for whether bonds still join the silica to the hafnia.", "check_against_measurements": "At this dose the method failed its check. With La, Al and Y, mean shifts from the blank were 0.165 V off, where predicting no shift gives 0.166, though the three came out in the measured order. From the stack with no layer, which wasn't the check's zero, they were 0.05 V off. The measured values were interpolated or scaled from other doses, and the other elements and quantities are unchecked at this one. No measured shift was compared for P. No measured shift was compared for Yb.", "limits": "There is no silicon channel, gate metal or fixed charge, and the layer was put at the interface by hand. The potentials have no explicit long-range electrostatics. PET-MAD's energies favour large dipoles more than r²SCAN's do, so it probably exaggerates differences between layers. The slab's free faces can set its gap. The melt's height is fixed by an assumed volume for each oxide, which the added thickness mostly repeats.", "note": "This is one small glass. Its step scatters from glass to glass by 0.6 to 1.2 V, depending on the layer, so only the mean of many is a prediction. A state's shares are of its weight inside VASP's PAW spheres, and another division would give other shares.", "zero_of_the_shifts": "The blank only adds HfO₂ to HfO₂, which should shift nothing, yet its vacuum step lies 0.21 ± 0.05 V from that of the stack with no layer, for an unknown cause. So the zero of these shifts is unsure by about that much, and those from the blank were mostly more negative than the measured ones. This layer's mean shift is negative from the blank and positive from the stack with no layer, so the calculation doesn't show which way it moves a threshold.", "threshold_shift_of_all_cells_V": {"mean": -0.205, "standard_error": 0.078, "cells": 126, "mean_from_the_stack_with_no_layer": 0.014}, "r2SCAN": {"vacuum_step_hafnia_less_silica_eV": -1.204, "slab_gap_eV": 4.294, "highest_filled_state_shares": {"Si": 0.0, "O": 0.95, "Hf": 0.05, "Yb": 0.0, "P": 0.0}, "lowest_empty_state_shares": {"Si": 0.0, "O": 0.13, "Hf": 0.86, "Yb": 0.01, "P": 0.0}, "threshold_shift_V": 0.192, "largest_force_left_eV_per_angstrom": 0.217, "dopants": {"P": {"effective_coordination_number": 3.97, "oxygen_bond_angstrom": 1.542, "share_of_its_oxygens_on_Si": 0.12, "share_of_its_oxygens_on_Hf": 0.62}, "Yb": {"effective_coordination_number": 4.71, "oxygen_bond_angstrom": 2.174, "share_of_its_oxygens_on_Si": 0.55, "share_of_its_oxygens_on_Hf": 0.45}}, "Si_O_Si_bridges": 43, "oxygens_on_one_Si": 10, "O_O_bonds": 0}, "structure_from_the_learned_potentials": {"cell_angstrom": [10.5, 10.5, 28.0], "elements": "Si O Si Si Si O O O O Si O O Si O O O O O Si O O Si O O Si Si O Si O Si O O O O Si O O Si O Si O O O Si Si O Si Si Si O Si O O O Si O O O O O O O O Si O O O O O Si O O Hf O Hf O O O O O O Hf O O O Hf Hf O Hf O O Hf Hf Hf O O Hf O Hf O O Hf Hf Hf O Hf O O O Hf O O Hf Hf Hf O O O O O O Hf O O Hf O O O O O O O O O O Hf O O Hf Hf O O O O O O O O O O Yb Yb O P O P", "tags": "000010011100010000011100110110011101101110000110110000111001101111001000221212122212212122222111211121122122221122122121122111222221111112111111111111111111", "positions_angstrom": [[8.664, 9.329, 6.271], [10.185, 8.838, 6.21], [7.684, 6.596, 6.124], [7.259, 2.282, 8.55], [7.718, 8.773, 11.765], [2.057, 10.131, 6.192], [5.978, 1.662, 7.756], [2.753, 5.234, 11.676], [3.632, 7.576, 12.336], [2.774, 2.372, 9.146], [9.453, 3.037, 5.277], [3.985, 9.291, 7.667], [4.941, 5.082, 6.297], [10.002, 10.035, 9.841], [10.035, 4.465, 7.526], [1.264, 8.725, 8.255], [8.048, 9.364, 7.791], [1.68, 3.224, 8.323], [7.469, 8.053, 8.59], [2.212, 0.85, 15.065], [3.469, 7.39, 9.575], [5.647, 1.607, 14.917], [6.226, 5.941, 5.781], [8.746, 0.332, 5.66], [5.265, 4.424, 9.301], [3.329, 6.024, 12.978], [8.416, 2.32, 7.434], [8.965, 0.584, 10.558], [4.091, 3.265, 9.461], [5.539, 1.998, 6.21], [4.389, 0.881, 5.94], [0.36, 6.165, 12.243], [10.184, 7.424, 10.014], [7.814, 1.267, 9.673], [3.386, 0.126, 6.981], [2.075, 1.89, 10.55], [0.648, 4.862, 10.024], [2.026, 5.938, 6.144], [8.101, 10.334, 11.736], [3.213, 8.316, 10.911], [6.732, 3.675, 9.141], [6.88, 1.986, 5.287], [7.811, 8.13, 5.522], [4.512, 8.522, 8.968], [0.859, 4.606, 8.44], [9.913, 1.767, 11.097], [0.903, 2.014, 11.653], [1.22, 8.806, 6.634], [1.175, 4.91, 11.554], [5.449, 5.321, 10.621], [9.922, 4.499, 5.897], [8.8, 5.603, 5.502], [1.813, 5.718, 7.745], [5.887, 7.891, 8.449], [9.573, 6.763, 11.391], [0.889, 3.506, 12.285], [6.413, 8.219, 12.614], [4.932, 5.23, 7.9], [3.539, 5.602, 5.679], [1.691, 8.87, 10.864], [1.083, 0.968, 12.868], [0.9, 5.006, 5.381], [4.406, 9.372, 10.414], [0.53, 8.78, 9.7], [7.618, 8.248, 10.205], [9.029, 7.983, 12.362], [4.967, 3.49, 5.986], [1.839, 7.519, 5.891], [4.502, 2.827, 14.814], [8.409, 1.913, 5.863], [7.998, 6.759, 7.738], [3.024, 1.074, 8.225], [6.311, 5.257, 21.197], [7.423, 3.507, 20.907], [5.701, 9.846, 17.503], [10.144, 0.005, 20.709], [3.758, 4.025, 17.039], [7.754, 1.758, 22.721], [2.269, 5.908, 14.159], [4.945, 1.755, 22.673], [10.143, 3.5, 20.705], [3.647, 0.004, 22.296], [1.346, 7.182, 16.798], [2.175, 0.004, 20.904], [7.425, 0.009, 20.907], [0.22, 6.984, 18.554], [1.06, 1.754, 21.186], [5.477, 8.883, 15.829], [1.061, 8.754, 21.189], [2.503, 8.755, 22.719], [2.502, 1.757, 22.712], [8.899, 3.504, 22.294], [1.061, 5.253, 21.187], [5.159, 4.748, 15.528], [4.645, 6.337, 16.535], [7.162, 5.069, 14.572], [6.312, 8.759, 21.195], [5.46, 1.115, 16.483], [7.524, 6.798, 18.526], [3.225, 1.548, 17.889], [4.895, 0.007, 20.713], [3.327, 7.729, 16.714], [7.425, 2.185, 17.041], [8.898, 0.007, 22.296], [7.756, 5.256, 22.723], [2.031, 0.093, 18.569], [10.197, 1.755, 22.665], [4.946, 5.256, 22.672], [2.174, 7.004, 20.905], [6.309, 1.758, 21.196], [6.186, 5.281, 19.097], [0.869, 9.36, 14.143], [3.648, 7.004, 22.297], [3.645, 3.504, 22.296], [9.371, 10.407, 18.54], [10.142, 7.003, 20.705], [4.945, 8.754, 22.669], [6.374, 8.505, 18.89], [2.502, 5.254, 22.718], [7.675, 0.07, 17.437], [0.424, 10.433, 17.404], [8.901, 7.005, 22.297], [7.755, 8.761, 22.722], [0.946, 1.767, 19.175], [10.38, 3.592, 18.421], [9.172, 5.58, 18.56], [4.894, 7.005, 20.712], [10.197, 5.253, 22.662], [4.894, 3.505, 20.714], [2.174, 3.506, 20.9], [10.197, 8.75, 22.665], [7.169, 2.124, 15.009], [1.179, 8.731, 19.155], [9.065, 8.288, 18.44], [1.006, 3.259, 16.845], [4.765, 9.071, 13.893], [9.017, 2.042, 18.299], [7.423, 7.008, 20.912], [5.053, 3.66, 18.593], [2.694, 2.479, 16.29], [8.728, 4.026, 16.382], [6.239, 3.826, 16.951], [3.656, 9.359, 17.879], [1.094, 5.207, 19.069], [6.186, 2.056, 18.88], [8.42, 5.683, 11.3], [9.488, 6.073, 15.074], [5.443, 0.398, 13.888], [3.162, 8.284, 14.908], [7.527, 6.324, 16.598], [6.578, 5.858, 12.244], [0.755, 7.251, 14.645], [3.104, 10.068, 13.089], [1.831, 10.497, 13.836], [4.782, 5.565, 13.552], [8.293, 5.325, 15.659]]}, "structure_after_r2SCAN": {"cell_angstrom": [10.5, 10.5, 28.0], "elements": "Si O Si Si Si O O O O Si O O Si O O O O O Si O O Si O O Si Si O Si O Si O O O O Si O O Si O Si O O O Si Si O Si Si Si O Si O O O Si O O O O O O O O Si O O O O O Si O O Hf O Hf O O O O O O Hf O O O Hf Hf O Hf O O Hf Hf Hf O O Hf O Hf O O Hf Hf Hf O Hf O O O Hf O O Hf Hf Hf O O O O O O Hf O O Hf O O O O O O O O O O Hf O O Hf Hf O O O O O O O O O O Yb Yb O P O P", "tags": "000010011100010000011100110110011101101110000110110000111001101111001000221212122212212122222111211121122122221122122121122111222221111112111111111111111111", "positions_angstrom": [[8.664, 9.329, 6.271], [10.185, 8.838, 6.21], [7.684, 6.596, 6.124], [7.259, 2.282, 8.55], [7.828, 8.776, 11.739], [2.057, 10.131, 6.192], [5.978, 1.662, 7.756], [2.92, 5.152, 11.49], [3.743, 7.543, 12.225], [2.805, 2.39, 9.123], [9.453, 3.037, 5.277], [3.985, 9.291, 7.667], [4.941, 5.082, 6.297], [10.028, 10.094, 9.783], [10.035, 4.465, 7.526], [1.264, 8.725, 8.255], [8.048, 9.364, 7.791], [1.68, 3.224, 8.323], [7.469, 8.053, 8.59], [2.607, 0.756, 14.775], [3.428, 7.48, 9.611], [5.92, 1.674, 14.43], [6.226, 5.941, 5.781], [8.746, 0.332, 5.66], [5.29, 4.432, 9.278], [3.586, 5.951, 12.744], [8.416, 2.32, 7.434], [9.02, 0.636, 10.539], [4.132, 3.264, 9.43], [5.539, 1.998, 6.21], [4.389, 0.881, 5.94], [0.598, 6.243, 12.172], [10.25, 7.472, 9.988], [7.822, 1.29, 9.692], [3.386, 0.126, 6.981], [2.13, 1.926, 10.533], [0.689, 4.869, 10.019], [2.026, 5.938, 6.144], [8.238, 10.321, 11.728], [3.243, 8.477, 10.948], [6.755, 3.688, 9.11], [6.88, 1.986, 5.287], [7.811, 8.13, 5.522], [4.512, 8.522, 8.968], [0.859, 4.606, 8.44], [9.965, 1.826, 11.071], [0.958, 2.063, 11.626], [1.22, 8.806, 6.634], [1.322, 4.914, 11.506], [5.532, 5.38, 10.541], [9.922, 4.499, 5.897], [8.8, 5.603, 5.502], [1.813, 5.718, 7.745], [5.887, 7.891, 8.449], [9.74, 6.728, 11.344], [0.989, 3.544, 12.284], [6.517, 8.256, 12.582], [4.932, 5.23, 7.9], [3.539, 5.602, 5.679], [1.702, 8.985, 10.857], [1.197, 0.97, 12.784], [0.9, 5.006, 5.381], [4.483, 9.439, 10.375], [0.563, 8.84, 9.692], [7.65, 8.199, 10.205], [9.064, 7.877, 12.322], [4.967, 3.49, 5.986], [1.839, 7.519, 5.891], [4.79, 2.909, 14.388], [8.409, 1.913, 5.863], [7.998, 6.759, 7.738], [3.024, 1.074, 8.225], [6.646, 5.283, 20.683], [7.758, 3.533, 20.392], [5.847, 10.188, 17.376], [10.479, 0.031, 20.195], [4.116, 4.035, 16.654], [8.088, 1.784, 22.206], [2.588, 5.765, 13.97], [5.28, 1.78, 22.158], [10.478, 3.526, 20.19], [3.982, 0.03, 21.781], [1.745, 7.188, 16.502], [2.51, 0.03, 20.389], [7.759, 0.035, 20.393], [0.47, 7.0, 18.101], [1.394, 1.78, 20.672], [5.495, 9.091, 15.694], [1.396, 8.78, 20.674], [2.838, 8.781, 22.204], [2.837, 1.783, 22.198], [9.234, 3.53, 21.779], [1.396, 5.279, 20.673], [5.491, 4.799, 15.186], [5.012, 6.383, 16.19], [7.502, 5.053, 14.127], [6.647, 8.784, 20.681], [5.807, 1.235, 16.01], [7.767, 6.851, 18.021], [3.582, 1.491, 17.408], [5.23, 0.033, 20.198], [3.734, 7.804, 16.459], [7.798, 2.172, 16.453], [9.233, 0.033, 21.781], [8.09, 5.281, 22.208], [2.246, 0.115, 18.086], [10.532, 1.781, 22.151], [5.28, 5.282, 22.157], [2.508, 7.03, 20.39], [6.644, 1.784, 20.682], [6.509, 5.277, 18.611], [1.066, 9.342, 13.962], [3.982, 7.029, 21.782], [3.98, 3.53, 21.781], [9.564, 10.379, 18.058], [10.477, 7.029, 20.191], [5.28, 8.78, 22.154], [6.667, 8.63, 18.44], [2.837, 5.28, 22.203], [7.918, 0.102, 16.948], [0.626, 10.488, 16.955], [9.236, 7.031, 21.782], [8.09, 8.787, 22.208], [1.309, 1.864, 18.669], [10.724, 3.551, 17.932], [9.408, 5.666, 18.078], [5.229, 7.031, 20.198], [10.532, 5.278, 22.148], [5.229, 3.531, 20.199], [2.509, 3.532, 20.386], [10.532, 8.776, 22.15], [7.473, 2.129, 14.448], [1.402, 8.777, 18.674], [9.319, 8.307, 17.926], [1.364, 3.243, 16.36], [4.927, 9.117, 13.725], [9.323, 2.046, 17.801], [7.758, 7.034, 20.398], [5.421, 3.601, 18.127], [3.069, 2.501, 15.85], [9.048, 3.994, 15.909], [6.605, 3.789, 16.528], [3.892, 9.401, 17.686], [1.343, 5.21, 18.579], [6.437, 1.878, 18.408], [8.691, 5.563, 11.182], [9.822, 6.084, 14.747], [5.574, 0.434, 13.483], [3.327, 8.255, 14.656], [7.772, 6.279, 16.125], [6.841, 5.9, 12.039], [1.149, 7.221, 14.414], [3.222, 9.974, 12.737], [2.026, 10.448, 13.602], [5.064, 5.558, 13.282], [8.612, 5.31, 15.225]]}, "run_times": ["melt and quench of 2 cells with the learned potential PET-MAD, 64 runs (156 atoms): 1,892 to 5,159 s each on 4 vCPUs (AMD EPYC, Intel Xeon).", "r²SCAN relaxation in VASP, 128 runs (156 atoms): 728 to 9,802 s each on 16 vCPUs (AMD EPYC, Intel Xeon).", "HSE06 single point in VASP, 4 runs (156 atoms): 1,035 to 1,265 s each on 16 vCPUs (AMD EPYC, Intel Xeon)."]}